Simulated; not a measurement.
{"formula": "Co8RuS8", "space_group": "Fm-3m", "property": "orbital make-up of the electronic states", "method": {"name": "r²SCAN, with Löwdin's projections of the states", "program": "our DFT code", "known_error": "In our tests on 61 crystals, our DFT code and VASP agreed within 0.05 eV on a centre and 1 point on a share nine times in ten, but another choice of orbitals often changes a share by 10 to 60% of itself, and typically moves a centre by 0.1 eV, or by 0.3 for an early metal's d and 0.7 for a metal's p."}, "notes": ["Our DFT code projects the states on free atoms' orbitals, made orthogonal by Löwdin's method, and our own script averages over energy, so counts and shares are approximate.", "A shell's centre is the mean energy of the middle 80% of its filled states, over all its element's atoms, and its marks are the means around their 10% and 90% points. Its count includes its share of the bonds, so a formally empty shell has one too.", "Energies are from the Fermi level, and states are counted down to −12 eV, or −17 for S 3p. A shell may have gaps between its marks, so its centre is a mean and needn't be a level. Weight in a distant band can pull a mark far out, and the centre too.", "Densities of states are of both spins, and are converged to about 5%, except beside narrow peaks and in dips. Those at the Fermi level are averaged over about 0.1 eV, so beside a steep edge they take in its tail.", "The rest of the states lies in shells that aren't named, such as most elements' outer s, or in no orbital, as between the atoms. Most metals' empty p shells aren't projected on, so their neighbours' counts and shares take in part of that weight.", "The remaining notes are on the crystal's structure and ground state.", "r²SCAN puts the magnetic metals Cr, Fe and Co too low in energy beside many of their compounds, so this crystal's energy above the hull may be too high."], "caution": "The crystal's structure or ground state is in some doubt; see the notes after the results.", "values": {"filled_shells": {"Co 3d": {"electrons_per_atom": 7.9, "centre_eV": -2.04, "lower_mark_eV": -5.1, "upper_mark_eV": -0.6}, "Ru 4d": {"electrons_per_atom": 7.1, "centre_eV": -2.61, "lower_mark_eV": -6.6, "upper_mark_eV": -1.0}, "S 3p": {"electrons_per_atom": 4.4, "centre_eV": -5.45, "lower_mark_eV": -7.1, "upper_mark_eV": -2.6}}, "states_at_the_fermi_level_per_eV_per_atom": 0.33, "mean_states_per_eV_per_atom_in_ranges_from_the_fermi_level": {"−1.5 to 0 eV": 1.29, "−0.3 to 0 eV": 0.42, "0 to 0.3 eV": 0.33, "0 to 1.5 eV": 0.58}, "shares_at_the_fermi_level_percent": {"Co 3d": 77, "S 3p": 15, "Ru 4d": 1, "the rest": 7}, "states_at_the_fermi_level_per_eV_per_atom_of_its_element": {"Co 3d": 0.53, "Ru 4d": 0.055, "S 3p": 0.1}}, "structure": {"cell": {"a": 9.826}, "sites": [["Co", "32f", 0.3748, 0.3748, 0.3748], ["Ru", "4a", 0, 0, 0], ["S", "8c", 0.25, 0.25, 0.25], ["S", "24e", 0.2403, 0, 0]], "relaxed_in": "r²SCAN", "starting_structure": "a calculated one from the Materials Project"}, "ground_state": {"method": "r²SCAN", "program": "our DFT code", "energy_above_hull_meV_per_atom": 17, "magnetic_order": "antiferromagnetic"}, "notes_on_the_results": {"notes": ["Within 1.5 eV of the Fermi level the density of states, per eV and atom and averaged over about 0.1 eV, is highest (2.00) at −0.80 eV. It stays above half of that from −1.93 to −0.53 eV. Within 1.5 eV of the Fermi level it is lowest (0.30) at +0.05 eV.", "The remaining notes are on the crystal's structure and ground state.", "DFT often gives a metal weak moments that the real one lacks, so this one's may not be real.", "In its magnetic order, a distortion strains the crystal by up to 0.3%, which is averaged out in the structure that is given."]}, "run_times": {"this_property": ["Our DFT code, r²SCAN single point with density of states (34 atoms, 100 k-points, 700-point k-mesh for the density of states, spin-polarised): 2.5 min on 16 vCPUs (AMD EPYC)."]}}